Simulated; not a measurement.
{"formula": "Zn3BeSe4", "space_group": "P-43m", "property": "point defect", "of": {"defect": "Li on Be's site"}, "method": {"name": "DD-RSH-CAM supercell at one k-point, with the atoms held where r²SCAN left them after a search in PBEsol, and corrected for its size", "program": "VASP 6.6.1, with our DFT code for the band gap and the permittivities, and pydefect 0.10.1 for the correction", "known_error": "Four deep acceptors' levels were 0.4 to 1.2 eV deeper than measured."}, "notes": ["Charges from +1 to −1 were calculated, in a supercell of 48 atoms whose images lie 9.6 Å apart. There, at one mean-value k-point, away from Γ, VASP relaxed nine defect structures with PBEsol, and then, with r²SCAN, the best at each charge that the defect held. A relaxation stops, often at its first step in the second functional, once it is predicted to gain under 4 meV more in the first or 8 meV in the second, and that gain is counted. One that runs out of steps may have up to 50 meV left. The size correction (after Kumagai and Oba) uses a static permittivity of 9.0.", "This Li has no valence electron left to give once the defect's charge is −1, so at +1 the further holes are on the host's atoms. Only the nearest neighbours are listed, so longer bonds may be left out.", "The remaining notes are on the crystal's structure and ground state.", "The gap in r²SCAN is typically 20 to 30% too narrow, by our tests."], "caution": "Some of these results are doubtful; see the notes after them.", "structure": {"cell": {"a": 5.54}, "sites": [["Zn", "3c", 0, 0.5, 0.5], ["Be", "1a", 0, 0, 0], ["Se", "4e", 0.2367, 0.2367, 0.2367]], "relaxed_in": "r²SCAN", "starting_structure": "a calculated one, made by putting other elements into a structure from the Materials Project or the Crystallography Open Database and relaxing it with the learned potential PET-OMat"}, "values": {"host_band_gap_eV": 3.6, "stable_charges": [1, 0, -1], "further_charges_may_be_stable": true, "transition_levels": [{"charges": "+1/0", "above_valence_band_eV": 0.12, "below_conduction_band_eV": 3.48}, {"charges": "0/-1", "above_valence_band_eV": 0.19, "below_conduction_band_eV": 3.41}]}, "ground_state": {"method": "r²SCAN", "program": "our DFT code", "energy_above_hull_meV_per_atom": 17, "magnetic_order": "none"}, "notes_on_the_results": {"notes": ["VASP then ran DD-RSH-CAM on three of the defect's structures and on the perfect cell, with the atoms held. Those are the states that were stable in r²SCAN or might become so, and the hybrid hasn't tested any other charge. The valence-band top is the perfect cell's highest level, moved by r²SCAN's step from its k-point to the true top, and the gap of 3.6 eV is DD-RSH-CAM's by our DFT code. DD-RSH-CAM's share of exact exchange falls from 100% at short range to 16% at long range, which is the inverse of the crystal's electronic permittivity, and is half way between at 0.4 Å.", "As the Fermi level rises through the gap, the defect's charge goes from +1 to 0, then −1. (+1/0) lies 0.12 eV above the valence-band top and 3.48 eV below the conduction-band bottom. (0/−1) lies 0.19 eV above the valence-band top and 3.41 eV below the conduction-band bottom.", "Counting from the valence-band top, the study from r²SCAN's energies, in HSE06's gap of 3.0 eV, has (0/−1) at 0.17 eV. That puts (0/−1) 2.81 eV below HSE06's conduction-band bottom. That study's energy at a charge of 0 isn't plain r²SCAN's, whose self-interaction tends to spread a carrier. The trapped hole's energy is taken from its orbital, as calculated in the same structure without that carrier.", "At a charge of −1, it has 4 Se at 2.47 Å, where Be had 4 Se at 2.27 Å. At a charge of 0, with one unpaired electron and 39% of the atoms' spin on one Se, it has 4 Se at 2.43 to 2.69 Å, where Be had 4 Se at 2.27 Å. At a charge of +1, it has 4 Se at 2.35 to 2.51 Å, where Be had 4 Se at 2.27 Å, and lies 0.6 Å off the site, and two Se have formed a bond of 2.46 Å.", "No starting structure put a second hole into the first one's distortion, so a state with two may lie lower than any here, which would deepen its level or add one.", "The charge 0 is stable by only 0.04 eV, which is within this method's error, so it may not be stable at all."]}, "run_times": {"this_property": ["Our DFT code, r²SCAN DFPT permittivity and Born charges with their ground state (8 atoms, 5×5×5 k-mesh, further k-points of its own for the field's response): 31 s on 4 vCPUs (AMD EPYC).", "Our DFT code, RPA@r²SCAN dielectric matrix at one q-point with its ground state (8 atoms, 4 k-points, 709 empty bands, 150 eV screening cutoff): 9 s on 16 vCPUs (AMD EPYC).", "Our DFT code, DD-RSH-CAM single point (8 atoms, 54 k-points): 20 s on 16 vCPUs (AMD EPYC).", "Our DFT code, r²SCAN single point (8 atoms, 54 k-points): 6 s on 4 vCPUs (AMD EPYC).", "Our DFT code, HSE06 single point (8 atoms, 54 k-points): 13 s on 16 vCPUs (AMD EPYC).", "Our DFT code, r²SCAN single point with band energies (8 atoms, 108 k-points, bands at 4 k-points): 8 s on 4 vCPUs (AMD EPYC).", "Our DFT code, r²SCAN DFPT Γ-point phonons, permittivity and Born charges with their ground state (8 atoms, 5×5×5 k-mesh, further k-points of its own for the field's response): 22 s on 16 vCPUs (AMD EPYC).", "pydefect, finite-size charge corrections, 14 runs: 2 to 4 s each on 4 vCPUs (AMD EPYC), summing to 49 s.", "Its runs, timed or not, include those on the perfect crystal, and the semilocal search for the defect's structures."]}}